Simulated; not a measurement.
{"formula": "CaFeAl3", "space_group": "Pm-3m", "property": "relaxed structure and formation energy", "method": {"name": "r²SCAN", "program": "dft", "known_error": "On magnetic metals in our tests, it missed measured formation enthalpies by 0.08 eV per atom and volumes by 2% on average. Its competing phases and elements may have used any of our builds. Put on one zero, their energies agreed within 0.13 meV per atom in nine of ten, but about one magnetic run in fifty ended in another state."}, "notes": ["A learned potential took the relaxation's first steps, and DFT finished it. No distortion of lower symmetry was looked for, except any that an order of spins or orbitals brings, so the crystal may be unstable against one.", "The hull is built from a list of measured and predicted phases of these elements, in the same method. Most of those were relaxed by a learned potential and then loosely by DFT, which in a few left the potential's cell as it was.", "In our tests the cohesive energies of 22 transition metals missed by 0.4 eV per atom on average, and a compound carries its elements' errors in proportion.", "The states at the Fermi level are averaged over about 0.1 eV.", "The formation energy is relative to fcc Ca, ferromagnetic bcc Fe and fcc Al.", "Our list of phases has no other structure of this formula, so none was compared.", "r²SCAN puts the magnetic metals Cr, Fe and Co too low in energy beside many of their compounds, so one that has been made can seem unstable, most of all where that element is among its competing phases. In our tests, the formation energies of CoSb, Co₂P, Zr₂Co, HfCo₂, FeGe, FeSi and Cr₃Si lay about 0.1 to 0.2 eV per atom above measured ones, but those of Pt's alloys with Cr or Fe (CrPt₃, FePt, FePt₃ and Fe₃Pt) lay about as far below.", "r²SCAN can give a metal moments that are too large, or that the real one lacks, and can choose the wrong order."], "values": {"formation_energy_eV_per_atom": -0.182, "energy_above_hull_meV_per_atom": 140, "cohesive_energy_eV_per_atom": 3.69, "band_gap_eV": 0.0, "states_at_fermi_level_per_eV_per_atom": 0.22, "unenhanced_sommerfeld_coefficient_mJ_per_K2_per_mol_of_atoms": 0.52, "density_g_per_cm3": 3.12, "volume_Å3_per_atom": 18.83, "magnetic_order": "ferromagnetic", "kind_of_order_is_decided_in_this_method": true, "net_moment_μB_per_formula_unit": 0.98, "dimensions_of_bonding": 3, "is_polar": false, "nearest_neighbours_Å": {"Fe–Al": 2.27, "Ca–Al": 3.22}, "neighbours": {"Ca": "12 Al at 3.22 Å [cuboctahedron]", "Fe": "6 Al at 2.27 Å [octahedron]", "Al": "2 Fe at 2.27 Å (180° apart), 4 Ca at 3.22 Å and 8 Al at 3.22 Å"}, "shortest_distances_of_other_pairs_Å": {"Ca–Fe": 3.94}, "lowest_mixture_of_other_formulas": [{"formula": "CaAl2", "space_group": "Fd-3m", "share_of_atoms": 0.525, "formation_energy_eV_per_atom": -0.363, "structure_is_from": "the Materials Project"}, {"formula": "CaFe4Al8", "space_group": "I4/mmm", "share_of_atoms": 0.325, "formation_energy_eV_per_atom": -0.301, "structure_is_from": "the Materials Project"}, {"formula": "Fe2Al", "space_group": "P-3m1", "share_of_atoms": 0.15, "formation_energy_eV_per_atom": -0.227, "structure_is_from": "Alexandria"}], "energy_above_that_mixture_meV_per_atom": 140}, "structure": {"cell": {"a": 4.549}, "sites": [["Ca", "1a", 0, 0, 0], ["Fe", "1b", 0.5, 0.5, 0.5], ["Al", "3c", 0, 0.5, 0.5]], "relaxed_in": "r²SCAN", "before_relaxation": {"source": "a calculated one from the Alexandria database", "space_group": "Pm-3m", "cell": {"a": 4.569}, "sites": [["Ca", "1a", 0, 0, 0], ["Fe", "1b", 0.5, 0.5, 0.5], ["Al", "3c", 0, 0.5, 0.5]]}}, "notes_on_the_results": {"notes": ["It has no gap, as the valence and conduction bands overlap, by at least 0.69 eV."]}, "run_times": {"relaxation_and_ground_state": ["The learned potential PET-OMat, first guess at the structure, which DFT may not use (5 atoms): 7 s on 4 vCPUs (Intel Xeon).", "r²SCAN single point, 15 runs: from 3 s (5 atoms, 500 k-points, light settings) to 17 s (10 atoms, 8×8×8 k-mesh, spin-polarised) on 4 vCPUs, summing to 99 s.", "r²SCAN single point, 3 runs (spin-polarised): from 7 s (10 atoms, 486 k-points) to 12 s (20 atoms, 256 k-points) on 16 vCPUs (AMD EPYC), summing to 28 s.", "r²SCAN relaxation (5 atoms, 500 k-points, spin-polarised, 4 steps): 7 s on 4 vCPUs (AMD EPYC).", "r²SCAN relaxation, 3 runs (spin-polarised): from 8 s (10 atoms, 6×6×6 k-mesh, 5 steps) to 16 s (20 atoms, 98 k-points, 5 steps) on 16 vCPUs (AMD EPYC), summing to 37 s.", "r²SCAN single point with band energies, 3 runs (5 atoms, 11×11×11 k-mesh, spin-polarised): from 12 s (bands at 91 k-points) to 32 s (bands at 14 k-points) on 4 vCPUs, summing to 72 s.", "r²SCAN single point with band energies (5 atoms, 11×11×11 k-mesh, bands at 289 k-points, spin-polarised): 9 s on 16 vCPUs (AMD EPYC).", "Together these used 32 vCPU-minutes."]}}